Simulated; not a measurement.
{"formula": "TiH2Cl3", "space_group": "P6_3/mmc", "property": "Bader charges", "method": {"name": "r²SCAN+U+rVV10 (U = 1.4 eV on Ti), with Bader's analysis of the density", "program": "our DFT code", "known_error": "In our tests on over 100 crystals, our DFT code's and VASP's mean charges of an element differed by 0.01 e in the median, and by about 0.3 e at most, in perchlorates, where our DFT code's match a calculation with all the electrons."}, "notes": ["A Bader charge is not an oxidation state: in a salt it's usually smaller, and in an alloy it also counts how the atoms share the space.", "Our own script averages the atoms' charges, and gives any maximum of the density on a bond between two like atoms of a non-metal or metalloid to those atoms.", "The remaining notes are on the crystal's structure and ground state.", "In our tests on five chlorides and bromides, the gap in r²SCAN with a U was up to 1.5 eV too narrow.", "r²SCAN+U+rVV10 can choose the wrong magnetic order, or give one to a crystal that really has none.", "A U can give moments to a compound with one d electron that really has none, as it does the metal SrVO₃, and VO₂, whose ions really pair."], "values": {"mean_charges_e": {"Ti": 1.89, "H": 0.0, "Cl": -0.63}, "mean_basin_volumes_Å3": {"Ti": 9.1, "H": 10.0, "Cl": 31.1}}, "structure": {"cell": {"a": 6.969, "c": 5.879}, "sites": [["Ti", "2a", 0, 0, 0], ["H", "4f", "1/3", "2/3", 0.1867], ["Cl", "6h", 0.8403, 0.6806, 0.25]], "relaxed_in": "r²SCAN+U+rVV10 (U = 1.4 eV on Ti)", "starting_structure": "a calculated one from the Alexandria database"}, "ground_state": {"method": "r²SCAN+U+rVV10", "program": "our DFT code", "energy_above_hull_meV_per_atom": 28, "magnetic_order": "antiferromagnetic"}, "run_times": {"this_property": ["Our DFT code, r²SCAN+U+rVV10 single point with Bader charges (24 atoms, 80 k-points, spin-polarised): 37 s on 16 vCPUs (Intel Xeon)."]}}